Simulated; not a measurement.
{"formula": "Gd2WO6", "space_group": "P2_12_12_1", "property": "vacancy", "of": {"defect": "O vacancy", "site": ["O", "4a", 0.1872, 0.6364, 0.8201], "charge": 0}, "method": {"name": "r²SCAN supercell, relaxed in a fixed cell", "program": "dft", "known_error": "In 25 pure metals the vacancy's energy was 0.3 eV from the measured one on average and up to 1.1 eV off, and O's in twelve oxides 0.8 eV and up to 1.9; no alloy or metallic compound was checked, and of magnetic compounds only two oxides, whose O vacancies were 0.3 and 0.9 eV too high."}, "notes": ["It is in an antiferromagnetic supercell of 72 atoms that repeats every 10.6 Å.", "In the compound the chemical potential of O is at most its element's, and wherever it is lower, the vacancy costs less by as much.", "Only the neutral defect was calculated, though in a crystal with a gap a charged one may cost less.", "An element's sites are numbered in the order in which the structure lists them.", "The values leave out spin–orbit coupling.", "The remaining notes are on the crystal's structure and ground state.", "A real form can lie above another if it is made at high pressure or temperature. DFT can also misrank two forms, as r²SCAN puts rutile above anatase, and hcp Co above bcc.", "In a wide-gap oxide of Ti, V, Nb, Ta, Mo or W, the gap in r²SCAN is typically 0 to 15% below the measured edge of absorption, by our tests.", "r²SCAN can choose the wrong magnetic order, or give one to a crystal that really has none."], "caution": "The crystal's structure or ground state is in some doubt; see the notes after the results.", "values": {"formation_energy_with_its_atom_put_in_its_element_eV": 5.87, "the_same_with_no_atom_moved_eV": 6.22, "element_as": "O₂ molecules", "change_of_net_moment_muB": 0.0}, "structure": {"cell": {"a": 5.286, "b": 9.15, "c": 10.015}, "sites": [["Gd", "4a", 0.0218, 0.1037, 0.4648], ["Gd", "4a", 0.0342, 0.2194, 0.8711], ["W", "4a", 0.0405, 0.4954, 0.3482], ["O", "4a", 0.077, 0.8464, 0.0288], ["O", "4a", 0.1731, 0.9519, 0.2924], ["O", "4a", 0.1872, 0.6364, 0.8201], ["O", "4a", 0.1897, 0.6383, 0.2379], ["O", "4a", 0.226, 0.112, 0.0668], ["O", "4a", 0.2495, 0.5897, 0.492]], "relaxed_in": "r²SCAN", "starting_structure": "a calculated one from the Materials Project"}, "ground_state": {"method": "r²SCAN", "program": "dft", "energy_above_hull_meV_per_atom": 8, "magnetic_order": "antiferromagnetic", "kind_of_order_is_decided_in_this_method": false}, "notes_on_the_results": {"notes": ["Of the sites that DFT relaxed, the cheapest is O3.", "Relaxing moves the nearest atom, W, by 0.11 Å outwards.", "The crystal's gap in r²SCAN is 3.80 eV, and the vacancy leaves 2.0 electrons in it, about 2.9 eV above the valence band.", "A learned potential (PET-OMat) gave DFT its first guesses. It also pushed the atoms around this vacancy to look for other minima, and the lowest that it reached in that way led DFT to a higher form. Also relaxed: O5, 0.02 eV higher (its largest move is O's 0.34 Å and its highest filled level lies about 2.8 eV above the valence band); O4, 0.08 eV higher (its largest move is O's 0.43 Å, its shortest new contact is Gd–O at 2.83 Å and its highest filled level lies about 2.9 eV above the valence band); O1 from its first guess, 0.11 eV higher (its largest move is O's 0.37 Å, its shortest new contact is Gd–O at 2.74 Å and its highest filled level lies about 3.1 eV above the valence band); O6, 0.12 eV higher; O1 from the undistorted crystal, 0.21 eV higher; O2, 0.34 eV higher; O3 from a pushed guess, 0.55 eV higher.", "The remaining notes are on the crystal's structure and ground state.", "The crystal lies 8 meV per atom above another structure of this formula, one built by analogy with a form of Sm₂WO₆, in space group P2/c.", "The magnetic order is undecided, since the lowest states are too close to rank with confidence."]}, "run_times": {"this_property": ["The learned potential PET-OMat, relaxations of a supercell with a vacancy (71 atoms, 6 defect positions): 1.7 min on 16 vCPUs (AMD EPYC).", "r²SCAN relaxation in a fixed cell, 13 runs (9 k-points, spin-polarised): from 82 s (72 atoms, 5 steps) to 4.6 min (71 atoms, 18 steps) on 16 vCPUs (AMD EPYC), summing to 32 min.", "r²SCAN single point, 13 runs (spin-polarised): from 29 s (36 atoms, 18 k-points) to 2.4 min (71 atoms, 16 k-points) on 16 vCPUs, summing to 16 min.", "Together these used 13 vCPU-hours.", "Its runs, timed or not, include those on the perfect crystal, but not any shared ones behind its element's energy."]}}